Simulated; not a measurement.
{"fragment": "SiCl4", "formula": "SiCl4", "covered_by": "PF3*, 5 in the cell, or 3.7 a nm²", "face": "Mo₃Si(110)", "about": "Part of a network of reactions for the thermal atomic layer deposition of Mo3Si on itself. The slab was cut from the crystal at rev-vdW-DF2's lattice (a = 4.891 Å), and is 6.7 Å thick, with its lowest 44% of atoms held and Si outermost. In rev-vdW-DF2 it had the lowest surface energy of 15 endings of 5 low-index faces that aren't polar, each in its smallest cell, at chemical potentials midway between those of the film's equilibria with its two neighbouring solids. In rev-vdW-DF2's tests of this slab with Cl, CO and an adatom, a finer k-mesh than the energies' moved an energy of adsorption by up to 0.008 eV (0.5%), a wider cell (where the site was the same) by 0.005 eV (0.3%), and more held layers by 0.05 eV (3.1%), where the percentages are of those energies' mean size.", "method": "Plane-wave PAW DFT in our DFT code. rev-vdW-DF2 made the structures and vibrations, from starts that learned potentials proposed, and r²SCAN+rVV10, optB88-vdW and RPBE are single points on those structures. optB88-vdW is close kin to rev-vdW-DF2, so their agreement shows little. RPBE has no dispersion, so it binds large fragments too weakly, to the slab and to each other. A star marks what is adsorbed. Energies are electronic, with no zero-point energy unless they say so. PET-MAD ran with D3 dispersion. The slab is Mo48Si24, with its lowest 32 atoms held, in a cell of 1.35 nm² by 25 Å, with a dipole correction. Its k-mesh is 2×2 shifted for structures and 3×3 shifted for energies, which are extrapolated from a Gaussian smearing of 0.2 eV. Each energy had a search for lower electronic states. rev-vdW-DF2's also tested for a magnet, and the other methods have spin only where it found one. In a bond or a structure the slab's atoms are marked (s) and the layer's (l), and z is from the slab's highest atom under the layer alone. Atoms count as bonded within 1.22 times the sum of their covalent radii plus 0.1 Å, and hollows of different stacking aren't told apart. Wavenumbers are with the slab held still, so by the reduced mass the stretch of a bond to one of its atoms is too low, by up to about half where that atom is much the lighter. The layer is held still too, so the stretch of a heavy atom's bond to one of its light atoms can be several times too low. The layer's copies are spectators, and whatever the equation names is added to them. Every structure has that same count, which stay whole on the slab but are arranged anew, and its energy is taken against the layer alone, as its own search arranged it, which needn't be the lowest way. What is added can squeeze the spectators into the rest of a small cell, which can cost more than on a wide face at this coverage. Only a metal atom that is added, bare or in a complex, may bond to spectators, and not if one of its ligands is their like. Any other bond to one counts as another species, and so as another step. Whether such a layer would form, or last at a process's temperature, isn't tested here.", "the_layer_alone_in_rev-vdW-DF2": {"copies_by_their_bonds": {"P to 1 Mo": 5}}, "known_errors": ["Against 9 binding energies of H, O and small molecules on Ru, Rh and Ir, derived from measurements, the mean absolute error was 0.33 eV (29% of the mean size) in rev-vdW-DF2, 0.49 (43%) in r²SCAN+rVV10, 0.33 (29%) in optB88-vdW and 0.29 (25%) in RPBE. In rev-vdW-DF2, all of them were too strong. RPBE's error is mostly that of NH₃ and two alkanes, which it binds too weakly or not at all. In rev-vdW-DF2, 7 differences between them of over 0.2 eV (0.61 on average) were 25% off, and 100% had the right sign. So rev-vdW-DF2 missed our pass mark (0.2 eV and 25%, with differences under 50% off and 85% right in sign). Trends between faces are barely tested. No measured case had a halogen, a precursor or a large ligand, or was on Mo or a compound.", "That check is of clean faces. Among spectators only two values were checked, water's binding among O on Ru and CO's barrier to burning among O on Rh (with 0.44 of a layer, against the measured 0.5), and the mean absolute error was 0.18 eV (20% of the mean size) in rev-vdW-DF2, 0.33 (37%) in r²SCAN+rVV10, 0.18 (21%) in optB88-vdW and 0.27 (30%) in RPBE. These are too few for a pass.", "A lower arrangement may exist. A fragment that is no step's reactant has seldom had such a start.", "Of 161 random states and tops on covered faces, a search twice as long from another seed found one lower by over 0.1 eV for 29 (18%), by 1.12 eV at most, and only a higher one for 25. It found one for 1 of the 2 that had none.", "In 14 random cases with no spin in the narrower cells, VASP's r²SCAN+rVV10 gave the saddles' heights over their two ends within 0.008 eV of this program's on average (1.0% of their mean size), and 0.04 eV at worst."], "search": "The learned potential PET-MAD relaxed 56 starts, and then 32 changes to the lowest. The starts brought the free molecule down onto the layer or into a hole in it, or took its poses from the clean face, so a lower form may lie behind a barrier. Some were set aside, as a spectator rose out of contact with the slab (8 starts). Another learned potential relaxed the lowest again. DFT relaxed 5 of the proposed structures.", "reaction": "SiCl4(g) → SiCl4*", "its_energy_eV": {"covered": {"rev-vdW-DF2": -0.51, "r²SCAN+rVV10": -0.57, "optB88-vdW": -0.71, "RPBE": 0.4, "range": "1.11 eV, 203% of their mean size (0.20 eV without RPBE)", "signs": "differ, but only by RPBE's"}, "clean": {"rev-vdW-DF2": -0.43, "r²SCAN+rVV10": -0.47, "optB88-vdW": -0.54, "RPBE": 0.3}}, "rise_from_the_clean_face_eV": {"rev-vdW-DF2": -0.07, "r²SCAN+rVV10": -0.1, "optB88-vdW": -0.17, "RPBE": 0.1, "range": "0.27 eV, 245% of their mean size (0.10 eV without RPBE)", "signs": "differ, but only by RPBE's"}, "in_rev-vdW-DF2": {"bonded": "it lies clear of the slab", "bonded_on_the_clean_face": "no bond to the slab", "bonds_to_the_slab_Å": "none, and the nearest contact is 3.75 Å", "own_bonds_Å": {"Cl1–Si2": 2.03, "Si2–Cl3": 2.04, "Si2–Cl4": 2.03, "Si2–Cl5": 2.04}, "bader_charge_e": 0.01, "bader_charges_e": {"Cl1": -0.71, "Si2": 2.86, "Cl3": -0.71, "Cl4": -0.7, "Cl5": -0.73}, "work_function_eV": {"the_layer_alone": 5.36, "with_it": 5.24}, "wavenumbers_cm-1": "15 20 26 35 36 62 141 143 206 207 208 394 567 588 594", "to_the_nearest_spectators_Å": ["Cl3–F(l) 3.16", "Cl3–F(l) 3.22", "Cl5–F(l) 3.45"], "structure_Å": "Cl1 0.00 0.00 5.41; Si2 1.45 0.77 4.21; Cl3 2.32 -0.73 3.14; Cl4 2.85 1.71 5.34; Cl5 0.61 2.11 2.91; F(l) -0.43 -2.23 2.77; F(l) 4.99 1.05 2.87; F(l) 1.73 5.37 2.86"}, "run_times": ["a search for a fragment's layers with the learned potential PET-MAD (120 atoms): 2,661 s on 16 vCPUs (AMD EPYC).", "anneals by molecular dynamics, and relaxations with a learned potential, and not DFT (92 atoms): 115 s on one shared H100.", "relaxations with a learned potential, and not DFT, 2 runs (92 to 97 atoms): 2 s each on one shared H100.", "rev-vdW-DF2 relaxation of a slab in our DFT code, 9 runs (92 to 97 atoms): 112 to 957 s each on 16 vCPUs (AMD EPYC, Intel Xeon).", "rev-vdW-DF2 single point on a slab in our DFT code, with a search for lower electronic states, 4 runs (92 to 97 atoms): 53 to 1,252 s each on 16 vCPUs (AMD EPYC, Intel Xeon).", "a search for a fragment's poses with the learned potential PET-MAD (77 atoms): 465 s on 16 vCPUs (AMD EPYC).", "a search for a fragment's poses among spectators with the learned potential PET-MAD (97 atoms): 403 s on 16 vCPUs (AMD EPYC).", "r²SCAN+rVV10 single point on a slab in our DFT code, with a search for lower electronic states, 2 runs (92 to 97 atoms): 166 to 255 s each on 16 vCPUs (AMD EPYC).", "optB88-vdW single point on a slab in our DFT code, with a search for lower electronic states, 2 runs (92 to 97 atoms): 200 to 302 s each on 16 vCPUs (Intel Xeon).", "RPBE single point on a slab in our DFT code, with a search for lower electronic states, 2 runs (92 to 97 atoms): 47 to 54 s each on 16 vCPUs (AMD EPYC).", "rev-vdW-DF2 force constants of an adsorbate by finite differences in our DFT code (97 atoms): 798 s on 16 vCPUs (Intel Xeon)."]}